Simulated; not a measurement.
{"what": "The passage of one Pb atom through monolayer 1H-MoS₂ with one S vacancy in the upper face.", "series": ["Metals through monolayer 1H-MoS₂ with one S vacancy in the upper face (the metal changes)", "Pb through openings in monolayer 1H-MoS₂ (the opening changes)", "Pb through sheets with one chalcogen vacancy in the upper face (the sheet changes)"], "method": "Plane-wave PAW DFT in our DFT code, with a smooth cutoff about 450 eV, Gaussian smearing of 0.01 eV, a dipole correction and a search for lower electronic states at each minimum and top. Structures, and every value that names no other method, are from r²SCAN+rVV10 on Γ alone, at its own lattice constant. The values of HSE06+rVV10, rev-vdW-DF2, RPBE are single points at those structures, and not their own minima or saddles. HSE06's rVV10 has our DFT code's own fitted damping. RPBE has no dispersion. Each value under energies includes the change that r²SCAN+rVV10 gave on a Γ-centred 3×3 k-mesh. The periodic cell is neutral, with one guest, and the sheet free-standing, with no substrate, metal film or field. Energies are static, with no zero-point or thermal terms, and with collinear spin and no spin–orbit coupling.", "search": "The learned potential PET-MAD-S 1.6 proposed the structures: it dropped the atom on up to ten spots of each face (or of one, where they're alike) and put it at 16 random places in the sheet, all within 2.4 Å of the defect's middle, and relaxed 13 ways through, of which 2 had their minima relaxed in DFT. The minima and tops given here were then relaxed in r²SCAN+rVV10, with every atom free and the cell fixed, the tops by a climbing elastic band. The atom was also dropped into the widest channel in r²SCAN+rVV10 itself. The path is the lowest over all those hops, which may be joined through copies by symmetry. Hops that looked far lower than the highest weren't climbed. No path was tried on which the atom stays behind in place of one of the sheet's, so a lower route may exist.", "lab_check": "The barriers are unchecked, as we found no measured one for a metal's passage through a known opening. Against related measurements, mostly on supported sheets or bulk crystals, r²SCAN+rVV10 missed two of our marks. Taking a top under the free atom's energy plus 0.3 eV as passable, it gave 4 of 5 reported outcomes (3 of them inferred with DFT's help), but not the only one that was blocked, Au at bilayer silica. For K on graphene it gave a binding 46% (0.46 eV) stronger, and a height just over 7% lower, than those on graphite, against marks of 25% and 7%. It met our marks on 6 bond lengths in graphene's holes (1.2% off on average; 4 are EXAFS fits of N-doped carbon powders) and on adatoms' sites and magnetism (5 of 6 right, but not Co's site).", "known_errors": "The search can miss a lower path or minimum. A second one, with other random starts and twice the effort, moved 5 of 58 random cases' barriers by over 0.1 eV: one down by 0.4 eV (53%), and four up by 8 to 14%. Another learned potential led DFT to a barrier over 0.1 eV lower in 2 of 27 (by 4 to 5%), and to such a deeper minimum in 1 of 28 (by 7% of its binding). Cells about twice as large moved 10 barriers by 0.05 eV on average (1.5% of their mean, but 45% of the smallest), and their binding energies by up to 7%, though the cases that depend most on the k-mesh weren't among them. In 4 cases VASP, on the same structures, differed by up to 0.02 eV in the barrier (at most 8%) and up to 0.13 eV in the binding energy (29% of that one).", "definitions": "A minimum counts if the guest has pulled none of the sheet's atoms from its place and lies within 3.2 Å of the defect's axis, or else only where no other was found. A landing is the lowest such one that an atom dropped from that side relaxed into, which can lie within the sheet, or at which the proposed paths stopped at over 2.1 Å from the middle on that side, if the way from there has the same top. A barrier is the path's top over that landing, so it leaves out the energy to get away again afterwards. The binding energy is the free atom's and the empty sheet's, less that of the deepest minimum that counts, which needn't lie on the path. A height is over the sheet's middle plane, as that lies about the atom. The solid metal is fcc Pb.", "empty_sheet": {"cell": "Mo27S53", "unstrained_lattice_constant_A": 3.172, "faces_are_alike": false, "widest_straight_channel_radius_to_the_nuclei_A": 1.76, "cell_moment_muB": {"r²SCAN+rVV10": 0.0, "HSE06+rVV10": 0.0, "rev-vdW-DF2": 0.0, "RPBE": 0.0}, "highest_filled_and_lowest_empty_level_from_the_upper_vacuum_eV": {"r²SCAN+rVV10": [-6.08, -4.83], "HSE06+rVV10": [-6.37, -4.65]}, "about": "This is the lowest form that was found from starts near the plain cut. One whose atoms have hopped to other sites could be lower.", "largest_move_as_the_opening_relaxed_A": 0.1}, "free_atom_moment_muB": {"r²SCAN+rVV10": 2.0, "HSE06+rVV10": 2.0, "rev-vdW-DF2": 2.0, "RPBE": 2.0}, "outcome": "In r²SCAN+rVV10 the cell's moment is 2 μB at the upper landing and 0 at the top, so the barrier assumes that the spin changes freely on the way.", "energies": {"barrier_from_above_eV": {"r²SCAN+rVV10": 7.94, "HSE06+rVV10": 7.71, "rev-vdW-DF2": 7.64, "RPBE": 7.72}, "barrier_from_below_eV": {"r²SCAN+rVV10": 6.1, "HSE06+rVV10": 5.86, "rev-vdW-DF2": 5.75, "RPBE": 6.01}, "binding_energy_eV": {"r²SCAN+rVV10": 3.39, "HSE06+rVV10": 3.78, "rev-vdW-DF2": 3.27, "RPBE": 2.41}, "top_over_the_free_atom_eV": {"r²SCAN+rVV10": 4.56, "HSE06+rVV10": 3.93, "rev-vdW-DF2": 4.36, "RPBE": 5.32}, "deepest_minimum_over_the_solid_metal_eV": {"r²SCAN+rVV10": -0.29}, "top_over_the_solid_metal_eV": {"r²SCAN+rVV10": 7.66}, "deepest_minimum_over_an_adatom_on_the_perfect_sheet_eV": {"r²SCAN+rVV10": -2.27, "HSE06+rVV10": -2.68, "rev-vdW-DF2": -2.11, "RPBE": -1.81}, "top_over_an_adatom_on_the_perfect_sheet_eV": {"r²SCAN+rVV10": 5.67, "HSE06+rVV10": 5.03, "rev-vdW-DF2": 5.53, "RPBE": 5.91}}, "agreement": {"barrier_from_above": "The 4 functionals span 0.30 eV (4% of r²SCAN+rVV10's value), and agree on the sign.", "binding_energy": "The 4 functionals span 1.37 eV (40% of r²SCAN+rVV10's value), and agree on the sign.", "top_over_the_free_atom": "The 4 functionals span 1.39 eV (30% of r²SCAN+rVV10's value), and agree on the sign."}, "rates": {"about": "log₁₀ of the passages a second of an atom at the upper landing, by Arrhenius's law with an assumed, and not calculated, attempt frequency of 10¹³ per second. It leaves out getting away on the far side, and the atom's leaving by easier ways.", "at_100_C": {"r²SCAN+rVV10": -94.2, "HSE06+rVV10": -91.1, "rev-vdW-DF2": -90.2, "RPBE": -91.3, "spread_in_decades": 4.1}, "at_400_C": {"r²SCAN+rVV10": -46.4, "HSE06+rVV10": -44.7, "rev-vdW-DF2": -44.2, "RPBE": -44.8, "spread_in_decades": 2.2}}, "landing_from_above": {"height_A": 2.44, "nearest_neighbours_A": {"Mo": [3.07, 3.07, 3.07]}, "guest_hirshfeld_moment_muB": 0.21, "guest_bader_charge_e": 0.59, "largest_move_of_a_sheet_atom_A": 0.06, "cell_moment_muB": {"r²SCAN+rVV10": 2.0, "HSE06+rVV10": 2.0, "rev-vdW-DF2": 2.0, "RPBE": 2.0}, "highest_filled_and_lowest_empty_level_from_the_upper_vacuum_eV": {"r²SCAN+rVV10": [-5.46, -4.81], "HSE06+rVV10": [-5.8, -4.65]}}, "landing_from_below": {"height_A": -3.39, "nearest_neighbours_A": {"S": [2.66, 2.69, 2.69], "Mo": [3.34]}, "guest_hirshfeld_moment_muB": 0.01, "guest_bader_charge_e": 1.05, "largest_move_of_a_sheet_atom_A": 0.14, "cell_moment_muB": {"r²SCAN+rVV10": 2.0, "HSE06+rVV10": 2.0, "rev-vdW-DF2": 2.0, "RPBE": 2.0}, "highest_filled_and_lowest_empty_level_from_the_upper_vacuum_eV": {"r²SCAN+rVV10": [-5.21, -4.62], "HSE06+rVV10": [-5.68, -4.51]}}, "top_of_the_path": {"height_A": -1.61, "nearest_neighbours_A": {"S": [2.31], "Mo": [2.55, 3.02, 3.02]}, "guest_hirshfeld_moment_muB": 0.0, "guest_bader_charge_e": 0.57, "sheet_bonds_opened": ["Mo–S from 2.37 to 4.78 Å"], "sheet_bonds_made": ["Mo–S from 4.00 to 2.51 Å"], "largest_move_of_a_sheet_atom_A": 1.49, "cell_moment_muB": {"r²SCAN+rVV10": 0.0, "HSE06+rVV10": 0.0, "rev-vdW-DF2": 0.0, "RPBE": 0.0}, "highest_filled_and_lowest_empty_level_from_the_upper_vacuum_eV": {"r²SCAN+rVV10": [-5.51, -5.06], "HSE06+rVV10": [-5.8, -4.84]}, "energy_of_bending_the_sheet_alone_eV": 7.65}, "path": {"about": "From above to below, in r²SCAN+rVV10, without the finer mesh. Energies count from the landing from above, and the images' include the smearing's entropy.", "steps": [{"minimum_eV": 0.0, "height_A": 2.44, "nearest_neighbours_A": {"Mo": [3.07, 3.07, 3.07]}}, {"hop": "climbed", "top_eV": 7.94, "images_height_A": [2.44, 1.62, 1.27, 0.65, -0.47, -1.61, -2.67, -3.19, -3.39], "images_eV": [0.0, 3.26, 5.36, 6.16, 7.36, 7.94, 5.8, 3.24, 1.83], "images_cell_moment_muB": [2.0, 2.0, 2.0, 2.0, 0.0, 0.0, 2.0, 2.0, 2.0]}, {"minimum_eV": 1.83, "height_A": -3.39, "nearest_neighbours_A": {"S": [2.66, 2.69, 2.69], "Mo": [3.34]}}], "crosses_this_far_from_the_axis_A": 0.9, "higher_paths_tops_eV": [8.7]}, "structures": {"about": "Cartesian positions in Å, from r²SCAN+rVV10, of the guest and of 24 of the sheet's atoms about its way.", "cell": [[14.276, 8.242, 0.0], [-14.276, 8.242, 0.0], [0.0, 0.0, 17.0]], "empty": ["Mo 3.14 -1.81 -0.03", "Mo 1.53 0.89 -0.08", "S 3.08 0.00 1.52", "S 3.16 0.02 -1.60", "Mo 4.74 0.92 0.00", "Mo -1.53 0.89 -0.08", "S 0.00 0.00 -1.65", "S -1.54 2.67 1.52", "S -1.60 2.73 -1.60", "Mo 0.00 3.63 -0.03", "S 1.54 2.66 1.52", "S 1.60 2.73 -1.60", "Mo -1.58 -4.56 0.00", "S 0.00 -5.48 1.57", "Mo -3.14 -1.81 -0.03", "S -1.54 -2.66 1.52", "S -1.56 -2.75 -1.60", "Mo 1.58 -4.56 0.00", "Mo 0.00 -1.77 -0.08", "S 1.54 -2.66 1.52", "S 1.56 -2.75 -1.60", "Mo -4.74 0.92 0.00", "S -3.08 0.00 1.52", "S -3.16 0.02 -1.60"], "landing_from_above": ["Pb 0.00 0.00 2.39", "Mo 3.16 -1.83 -0.02", "Mo 1.58 0.91 -0.07", "S 3.12 0.00 1.54", "S 3.19 0.00 -1.59", "Mo 4.75 0.91 0.00", "Mo -1.58 0.91 -0.07", "S 0.00 0.00 -1.60", "S -1.56 2.70 1.54", "S -1.59 2.76 -1.59", "Mo 0.00 3.65 -0.02", "S 1.56 2.70 1.54", "S 1.59 2.76 -1.59", "Mo -1.58 -4.57 0.00", "S 0.00 -5.49 1.56", "Mo -3.16 -1.83 -0.02", "S -1.56 -2.70 1.54", "S -1.60 -2.76 -1.59", "Mo 1.58 -4.57 0.00", "Mo 0.00 -1.83 -0.07", "S 1.56 -2.70 1.54", "S 1.60 -2.76 -1.59", "Mo -4.75 0.91 0.00", "S -3.12 0.00 1.54", "S -3.19 0.00 -1.59"], "landing_from_below": ["Pb 0.00 -1.81 -3.51", "Mo 3.19 -1.80 -0.05", "Mo 1.63 0.91 -0.13", "S 3.10 0.00 1.51", "S 3.24 0.01 -1.63", "Mo 4.76 0.91 0.00", "Mo -1.63 0.90 -0.13", "S 0.00 0.07 -1.62", "S -1.55 2.65 1.51", "S -1.61 2.79 -1.60", "Mo 0.00 3.64 -0.02", "S 1.55 2.65 1.51", "S 1.61 2.79 -1.60", "Mo -1.58 -4.58 -0.03", "S 0.00 -5.46 1.55", "Mo -3.19 -1.80 -0.05", "S -1.54 -2.66 1.47", "S -1.68 -2.80 -1.65", "Mo 1.58 -4.58 -0.03", "Mo 0.00 -1.83 -0.17", "S 1.54 -2.66 1.47", "S 1.68 -2.80 -1.65", "Mo -4.76 0.91 0.00", "S -3.10 0.00 1.51", "S -3.24 0.01 -1.63"], "top_of_the_path": ["Pb 0.00 -1.05 -1.92", "Mo 3.22 -1.83 -0.15", "Mo 1.49 1.14 -0.48", "S 2.85 0.05 1.28", "S 3.24 0.02 -1.75", "Mo 4.68 0.92 -0.04", "Mo -1.50 1.14 -0.48", "S 0.00 1.16 -2.58", "S -1.47 2.67 1.35", "S -1.72 3.09 -1.74", "Mo 0.00 3.79 -0.15", "S 1.47 2.67 1.35", "S 1.72 3.09 -1.74", "Mo -1.90 -4.75 0.06", "S 0.00 -5.41 1.55", "Mo -3.22 -1.83 -0.15", "S -1.60 -2.77 1.38", "S -2.03 -3.13 -1.76", "Mo 1.90 -4.75 0.06", "Mo 0.00 -3.09 -0.39", "S 1.60 -2.77 1.38", "S 2.03 -3.13 -1.76", "Mo -4.68 0.92 -0.04", "S -2.85 0.05 1.28", "S -3.24 0.02 -1.75"]}, "run_times": ["relaxation with r²SCAN+rVV10 in our DFT code (3 atoms): 6 s on 8 vCPUs (AMD EPYC).", "starting structures, relaxed by the learned potential PET-MAD-S 1.6 (80 atoms): 50 s on 4 vCPUs (AMD EPYC).", "r²SCAN+rVV10 relaxations in our DFT code, with searches for lower electronic states, 20 runs (80 to 81 atoms): 90 to 587 s each on 16 vCPUs (AMD EPYC).", "a search for resting places and paths, by the learned potential PET-MAD-S 1.6 (81 atoms): 871 s on 8 vCPUs (Intel Xeon).", "r²SCAN+rVV10 climbing elastic band in our DFT code, with a search for lower electronic states at its top, 2 runs (81 atoms): 1,210 to 1,834 s each on 16 vCPUs (AMD EPYC).", "single points in our DFT code, with searches for lower electronic states, by r²SCAN+rVV10, rev-vdW-DF2, RPBE, 5 runs (1 to 81 atoms): 247 to 954 s each on 16 vCPUs (AMD EPYC).", "HSE06+rVV10 single point in our DFT code, started from r²SCAN+rVV10's, with searches for lower electronic states, 5 runs (1 to 81 atoms): 20 to 59 s each on one H200.", "single points in our DFT code, with searches for lower electronic states, by r²SCAN+rVV10 (80 atoms): 310 s on 16 vCPUs (AMD EPYC).", "r²SCAN+rVV10 relaxation of the solid metal in our DFT code (1 atoms): 16 s on 8 vCPUs (AMD EPYC)."]}